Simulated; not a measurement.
{"formula": "Ca3Mg4Rh4", "space_group": "Immm", "property": "relaxed structure and formation energy", "method": {"name": "r²SCAN", "program": "dft", "known_error": "On alloys and other crystals with few anions or none in our tests, it missed measured formation enthalpies by 0.05 eV per atom and volumes by 1.5% on average. Its competing phases and elements may have used any of our builds. Put on one zero, their energies agreed within 0.13 meV per atom in nine of ten, but about one magnetic run in fifty ended in another state."}, "notes": ["A learned potential took the relaxation's first steps, and DFT finished it. No distortion of lower symmetry was looked for, except any that an order of spins or orbitals brings, so the crystal may be unstable against one.", "The hull is built from a list of measured and predicted phases of these elements, in the same method. Most of those were relaxed by a learned potential and then loosely by DFT, which in a few left the potential's cell as it was.", "In our tests the cohesive energies of 22 transition metals missed by 0.4 eV per atom on average, and a compound carries its elements' errors in proportion.", "The states at the Fermi level are averaged over about 0.1 eV.", "A label such as Ca1 counts that element's sites, in the structure's order.", "The formation energy is relative to fcc Ca, hcp Mg and fcc Rh.", "Our list of phases has no other structure of this formula, so none was compared."], "structure": {"cell": {"a": 4.359, "b": 7.198, "c": 14.32}, "sites": [["Ca", "2a", 0, 0, 0], ["Ca", "4j", 0.5, 0, 0.3834], ["Mg", "8l", 0, 0.3008, 0.3265], ["Rh", "4h", 0, 0.1761, 0.5], ["Rh", "4i", 0, 0, 0.2171]], "relaxed_in": "r²SCAN", "before_relaxation": {"source": "a calculated one from the Alexandria database", "space_group": "Immm", "cell": {"a": 4.368, "b": 7.279, "c": 14.401}, "sites": [["Ca", "2a", 0, 0, 0], ["Ca", "4j", 0.5, 0, 0.3834], ["Mg", "8l", 0, 0.3012, 0.3264], ["Rh", "4h", 0, 0.1782, 0.5], ["Rh", "4i", 0, 0, 0.2176]]}}, "values": {"formation_energy_eV_per_atom": -0.328, "energy_above_hull_meV_per_atom": 92, "cohesive_energy_eV_per_atom": 3.5, "band_gap_eV": 0.0, "states_at_fermi_level_per_eV_per_atom": 0.42, "unenhanced_sommerfeld_coefficient_mJ_per_K2_per_mol_of_atoms": 0.98, "density_g_per_cm3": 4.65, "volume_Å3_per_atom": 20.42, "magnetic_order": "none", "dimensions_of_bonding": 3, "is_polar": false, "nearest_neighbours_Å": {"Rh–Rh": 2.54, "Mg–Rh": 2.64, "Ca–Rh": 3.02}, "neighbours": {"Ca1": "6 Rh (2 at 3.11 and 4 at 3.19 Å) and 8 Mg at 3.60 Å", "Ca2": "6 Rh (4 at 3.02 and 2 at 3.23 Å), 6 Mg (4 at 3.18 and 2 at 3.33 Å) and 1 Ca at 3.34 Å", "Mg": "4 Rh (1 at 2.64, 1 at 2.67 and 2 at 2.68 Å), 3 Mg (1 at 2.87 and 2 at 3.18 Å) and 5 Ca (2 at 3.18, 1 at 3.33 and 2 at 3.60 Å)", "Rh1": "1 Rh at 2.54 Å, 2 Mg at 2.64 Å and 6 Ca (4 at 3.02 and 2 at 3.19 Å)", "Rh2": "6 Mg (2 at 2.67 and 4 at 2.68 Å) and 3 Ca (1 at 3.11 and 2 at 3.23 Å)"}, "lowest_mixture_of_other_formulas": [{"formula": "Ca2MgRh2", "space_group": "Immm", "share_of_atoms": 0.606, "formation_energy_eV_per_atom": -0.423, "structure_is_from": "OQMD"}, {"formula": "Mg2Rh", "space_group": "I4/mmm", "share_of_atoms": 0.273, "formation_energy_eV_per_atom": -0.429, "structure_is_from": "the Materials Project"}, {"formula": "CaMg2Rh", "space_group": "Pnma", "share_of_atoms": 0.121, "formation_energy_eV_per_atom": -0.385, "structure_is_by_analogy": true}], "energy_above_that_mixture_meV_per_atom": 92}, "notes_on_the_results": {"notes": ["No lower state came from starting with parallel or opposed spins."]}, "run_times": {"relaxation_and_ground_state": ["The learned potential PET-MAD, first guess at the structure, which DFT may not use (11 atoms): 18 s on 4 vCPUs (AMD EPYC).", "r²SCAN single point, 10 runs (11 atoms): from 6 s (135 k-points, light settings) to 16 s (135 k-points, spin-polarised, light settings) on 4 vCPUs (AMD EPYC), summing to 1.8 min.", "r²SCAN single point, 4 runs (22 atoms, spin-polarised, light settings): from 27 s (96 k-points) to 40 s (120 k-points) on 16 vCPUs (Intel Xeon), summing to 2.4 min.", "r²SCAN relaxation (11 atoms, 192 k-points, 6 steps): 18 s on 16 vCPUs (Intel Xeon).", "r²SCAN single point with band energies (11 atoms, 192 k-points, bands at 171 k-points): 9 s on 16 vCPUs (AMD EPYC).", "Together these used 54 vCPU-minutes."]}}